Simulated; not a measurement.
{"defect": "a vacancy of O", "place": "4.3 Å into the amorphous SiO₂ from interface 2, the C face, (000-1), of 4H-SiC under SiO₂", "stack": "SiO₂ on the polar faces of 4H-SiC", "series": ["the O vacancy in a stack of SiO₂ on the polar faces of 4H-SiC, by its depth at interface 2, the C face, (000-1), of 4H-SiC under SiO₂"], "model": "The clean cell has 282 atoms and is 11.1 × 11.1 Å in the plane. It repeats 15 Å of 4H-SiC and 11 Å of amorphous SiO₂, with no vacuum. In the plane the 4H-SiC has r²SCAN's lattice constant (a = 3.078 Å). The film is one small, fully bonded network of about 2.2 g/cm³, which stands in for the glass. Interface 1 has 11 Si–O bonds to the film, with one C adatom on three Si. Interface 2 has eight C–Si and three C–O bonds to the film. The cell is one of 48 networks that were annealed by switching bonds under a model of springs, with eight H atoms on chosen sorts of site. The learned potential PET-MAD relaxed the lowest, and r²SCAN chose among eight for a low energy, a clean gap, a small field in the channel and a usual density. The cell was aged until 47 anneals and pushes with PET-MAD proposed nothing that r²SCAN put 0.01 eV lower. r²SCAN then relaxed its atoms and its period. A real interface has many local structures, and this is only one.", "method": "Plane-wave PAW DFT in our DFT code, with waves that fade out about a cutoff of 510 eV and end at 561, the one k-point (¼, ¼, ¼) and 0.01 eV of Gaussian smearing. The meta-GGA r²SCAN and the screened hybrid HSE06 each relaxed all the atoms, at a fixed lattice. The learned potential PET-MAD, which knows no charge, relaxed 48 starts near this site and proposed 16 forms. Rough neutral single points, and then the relaxed states' orbitals, suggested which charges could be stable with the Fermi level between about -1.6 and 4.7 eV on HSE06's scale below. No charge past ±4 was tried, nor past ±2 in a cell that differs from the clean one only by an O atom or an added H. r²SCAN relaxed the likeliest forms, and some that were built by rule, with the charge +2, +1 or 0. In each charge that it held, it also relaxed any new form among the lowest two that another learned potential found from those forms and 32 or more distortions. That search had two rounds, whose starts and forms are counted together, repeats included. The second had more and other distortions, and handed up to twice as many forms to r²SCAN. HSE06 relaxed the lowest of them and further starts, with the charge +1 or 0. Each charge's lowest state was then solved again, in every functional, with a free spin and a search for lower electronic states. A charge counts only if it stays at the defect. Its periodic images are removed by this study's own solution of Komsa and Pasquarello's model, with a Gaussian charge and a fitted dipole between layers of calculated permittivity, lined up at the far atoms. As a check, HSE06 relaxed each state again in a cell of twice the area, without that search. A layer's band edges are calculated apart, in the same functional on a k-mesh, and lined up by the potential at its inner atoms. They are the bulk material's, and lack a thin layer's confinement, though a monolayer's are those of the lone sheet. A crystal's have r²SCAN's shift from spin–orbit coupling, which nothing else has, and a glass's lie in the tails of its bands. No energy has vibrations or temperature.", "known_errors": "Against 10 measured levels of dangling bonds at Si and SiC under SiO₂, HSE06 was 0.58 eV off on average (28% of the gap). That failed our check, as it did no better between like cases than predicting no change. On Si its +1/0 levels were on average 0.31 eV too low (28%), and its 0/−1 levels 0.13 eV too high (12%). On SiC those of a C adatom over a second-layer C, which may not be the measured centre, were 2.01 eV too high (62%). On the hollow site, which was tried afterwards, its +1/0 level was 0.43 eV too low (13%), and its 0/−1 level 0.92 eV too high (28%). Against 46 measured levels of main-group defects in bulk crystals, placed in the middle of such stacks' channels, HSE06 gave a value for 43, and was 0.13 eV off on average (7% of the gap). That missed our marks, but beat predicting no change between like cases. Against 24 measured levels of transition metals placed likewise, HSE06 was 0.18 eV off on average (13% of the gap). That passed our check. Against 9 measured levels in insulators, which are less surely assigned, HSE06 gave a value for 7, and was 0.54 eV off on average (8% of the insulator's calculated gap), mostly too low. That missed our marks, but beat predicting no change between like cases. Against 36 measured valence offsets at insulators, HSE06 was 0.73 eV off on average (36% of their size), mostly too low. That missed our marks, but beat predicting no change between like cases. HSE06's isotropic hyperfine couplings were a median of 22% from 9 measured ones. That missed our marks, but beat predicting no change between like cases. This stack's HSE06 barrier for holes from 4H-SiC into amorphous SiO₂, at its (0001) face, is 0.64 eV (23%) under the median of 4 laboratories' measurements, which span 1.1 eV. This stack's HSE06 barrier for electrons from the valence edge of 4H-SiC into amorphous SiO₂, at its (0001) face, is 0.72 eV (12%) under one laboratory's measurement. A 4×4 k-mesh moved r²SCAN's formation energies of seven defects by up to 0.03 eV (about 1%) in a stack on Si that is 12 Å wide, and a Si vacancy's by 0.18 eV (about 5%) in one of 11 Å. The search for forms had one round unless the method says two, and it can miss a lower one, above all in a glass. After one round, a harder search put some charge over 0.1 eV lower in r²SCAN in 18 of 70 random defects, by 0.55 eV on average (19% of those formation energies) and up to 1.3. After two, a third round did so in 8 of 50 others, by 0.47 eV on average (23% of those formation energies) and up to 1.0. A state with fewer than two unpaired electrons had our DFT code's light search for lower electronic states, and its standard one lowered none of 180 such states. In 139 defects, VASP's r²SCAN levels on the same structures differed by 0.02 eV on average (0.8% of the first layer's HSE06 gap).", "notes": ["None of the other charges that were tried gave HSE06 a deep level in that range. This cell can't show a shallow level.", "The defect may have further levels in its own layer's wider gap, since a charge whose orbital lies in the bands of 4H-SiC can't be kept on it here."], "conventions": "Edges, levels and orbitals count from each functional's own valence edge of 4H-SiC, where that layer comes nearest to the defect. A formation energy has the Fermi level there, and exchanges atoms with O₂ molecules. Atoms keep their numbers in the clean stack. The near atoms' places count from the defect's centre, with z across the layers. Each is at its periodic image nearest that, so a bond may cross the cell's edge. An IAO charge is an atom's charge in our DFT code's intrinsic atomic orbitals.", "the_site_in_the_clean_stack_in_HSE06": {"atoms": [{"atom": "O223", "bonds_angstrom": ["Si 1.605", "Si 1.625"], "bond_angles_degrees": [146.6], "iao_charge": -0.91}], "distances_between_its_neighbours_angstrom": [3.09]}, "band_edges_eV": {"HSE06": {"4H-SiC": {"valence": 0.0, "conduction": 3.13}, "amorphous SiO₂": {"valence": -2.19, "conduction": 5.28}}, "HISS": {"4H-SiC": {"valence": 0.0, "conduction": 3.67}, "amorphous SiO₂": {"valence": -2.53, "conduction": 6.01}}, "TASK": {"4H-SiC": {"valence": 0.0, "conduction": 2.96}, "amorphous SiO₂": {"valence": -1.97, "conduction": 6.53}}, "r²SCAN": {"4H-SiC": {"valence": 0.0, "conduction": 2.6}, "amorphous SiO₂": {"valence": -1.77, "conduction": 4.59}}, "G₀W₀ from HSE06, in the bulk crystal, on HSE06's scale, with no like correction to the defect's levels": {"known_error": "G₀W₀'s edges aren't shown to be better than the hybrids'. It has no vertex terms or vibrations, its gap of Si is 1.41 eV, or 26% over the 1.12 measured at room temperature, and a start from r²SCAN made seven crystals' gaps 6 to 15% narrower.", "4H-SiC": {"valence": -0.68, "conduction": 3.01}}}, "lowest held charges as the Fermi level rises through the gap of 4H-SiC": {"HSE06": ["0"], "HISS": ["0"], "TASK": ["0"], "r²SCAN": ["0"]}, "charge_states": [{"charge": "0", "formation_energy_eV": {"HSE06": 5.71, "HISS": 6.17, "r²SCAN": 5.86}, "in_HSE06": {"net_spin_moment_mu_B": 0, "atoms": [{"atom": "Si216", "bonds_angstrom": {"O270": 1.638, "O269": 1.652, "O260": 1.662, "Si192": 2.493}, "bond_angles_degrees": [101.8, 102.9, 103.0, 107.1, 107.2, 133.0], "iao_charge": 1.35, "iao_charge_in_the_clean_stack": 1.82}, {"atom": "Si192", "bonds_angstrom": {"O227": 1.621, "O265": 1.641, "O240": 1.668, "Si216": 2.493}, "bond_angles_degrees": [94.3, 103.7, 106.4, 110.0, 110.1, 130.1], "iao_charge": 1.43, "iao_charge_in_the_clean_stack": 1.85}], "distances_across_the_defect_angstrom": {"Si216–Si192": 2.49}, "new_bonds_angstrom": {"Si192–Si216": 2.49}, "largest_move_of_a_host_atom_angstrom": {"within 5 Å": 0.37, "beyond": 0.2}, "included_correction_for_periodic_images_eV": 0.0, "near_atoms_angstrom": {"Si192": [-0.59, -1.07, -0.34], "Si216": [0.94, 0.89, -0.36], "O227": [-1.14, -0.82, -1.84], "O270": [0.09, 2.17, -0.93], "O265": [0.36, -2.41, -0.3], "O240": [-1.98, -1.34, 0.55], "O269": [2.02, 0.46, -1.54], "O246": [0.19, -0.47, 2.54], "O260": [1.92, 1.58, 0.79], "O242": [-0.7, 1.97, 2.39], "Si200": [-0.87, -0.21, -3.32], "Si201": [-0.73, 0.63, 3.33], "Si203": [-0.88, 2.6, -2.14], "O244": [-0.83, 1.42, -3.25], "Si198": [0.55, -1.94, 3.16], "O190": [0.52, -0.81, -3.84], "O276": [-2.38, 2.77, -1.58]}}, "change of HSE06's formation energy in a cell of twice the area, eV": 0.03, "higher_forms_without_the_electronic_search": {"r²SCAN": [{"eV_higher": 0.07, "net_spin_moment_mu_B": 0, "new_bonds_angstrom": {"Si192–Si216": 2.5}}]}}], "to_add_to_HSE06's_formation_energies_eV": {"with O from amorphous SiO₂ that is in equilibrium with the element Si": -4.29}, "charges_tried_and_not_held": {"HSE06": {"+1": "a hole lay in the stack's own filled states, wholly or in part"}, "r²SCAN": {"+2": "a hole lay in the stack's own filled states, wholly or in part", "+1": "a hole lay in the stack's own filled states, wholly or in part"}}, "agreement_of_the_functionals": {"formation_energies_of_one_sign": "1 of 1"}, "run_times": ["r²SCAN relaxation in our DFT code, 9 runs (281 to 282 atoms): 48 to 282 s each on 16 vCPUs (AMD EPYC, Intel Xeon).", "search of the defect's forms with the learned potential PET-MAD, 2 runs (281 atoms): 350 to 740 s each on 16 vCPUs (AMD EPYC, Intel Xeon).", "r²SCAN single point with a search for lower states in our DFT code, 2 runs (281 to 282 atoms): 100 s each on 16 vCPUs (AMD EPYC).", "r²SCAN rough single points on the proposed forms in our DFT code, 4 runs (281 atoms): 63 to 97 s each on 16 vCPUs (AMD EPYC, Intel Xeon).", "relaxations with a learned potential, and not DFT, 2 runs (281 atoms): 6 to 14 s each on one shared H100.", "HSE06 relaxation in our DFT code (282 atoms): 221 s on 16 vCPUs (AMD EPYC).", "HSE06 single point with a search for lower states in our DFT code, 2 runs (281 to 282 atoms): 29 to 35 s each on one H200.", "HSE06 relaxation in our DFT code, 4 runs (281 to 564 atoms): 14 to 40 s each on one H200.", "HISS single point with a search for lower states in our DFT code, 2 runs (281 to 282 atoms): 53 to 74 s each on one H200.", "TASK single point with a search for lower states in our DFT code, 2 runs (281 to 282 atoms): 84 to 137 s each on 16 vCPUs (AMD EPYC, Intel Xeon)."]}